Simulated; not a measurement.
{"formula": "CdMoTeO6", "space_group": "P-42_1m", "property": "relaxed structure and ground state", "method": {"name": "MS2", "program": "VASP 6.6.1", "in_general": "The crystal is relaxed with density functional theory in VASP, a plane-wave PAW code, using MS2, a meta-GGA functional, with spin. DFT starts from a learned potential's guess (PET-MAD or PET-OMat) where that lies near the starting structure, and from the starting structure too where the guess goes far. A few collinear magnetic orders are tried wherever a moment survives, and the relaxation keeps the starting symmetry unless such an order lowers it. All this is at 0 K, for perfectly ordered crystals, without zero-point energy, spin–orbit coupling, a Hubbard U or long-range dispersion forces. VASP gives the energies, forces and stresses, and our own optimiser moves the atoms and the cell, with the stress corrected for the finite cutoff. In our tests, runs on one structure settled in states up to 0.17 eV per atom apart, and volumes were up to 8% too small."}, "structure": {"cell": {"a": 5.271, "c": 9.125}, "sites": [["Cd", "2a", 0, 0, 0], ["Mo", "2c", 0, 0.5, 0.3128], ["Te", "2c", 0, 0.5, 0.7412], ["O", "4e", 0.1822, 0.6822, 0.4272], ["O", "4e", 0.2817, 0.7817, 0.7878], ["O", "4e", 0.3061, 0.8061, 0.1241]], "relaxed_in": "MS2", "starting_structure": "a measured one from the Crystallography Open Database", "before_relaxation": {"space_group": "P-42_1m", "cell": {"a": 5.286, "c": 9.066}, "sites": [["Cd", "2a", 0, 0, 0], ["Mo", "2c", 0, 0.5, 0.314], ["Te", "2c", 0, 0.5, 0.7424], ["O", "4e", 0.1803, 0.6803, 0.4299], ["O", "4e", 0.2821, 0.7821, 0.7872], ["O", "4e", 0.309, 0.809, 0.1231]]}}, "values": {"volume_Å3_per_atom": 14.08, "density_g_per_cm3": 5.66, "formation_energy_eV_per_atom": -1.528, "band_gap_eV": 3.35, "least_direct_gap_eV": 3.42, "magnetic_order": "none"}, "measured": ["Measured at an unlisted temperature: a = 5.286 Å and c = 9.066 Å (Zhao et al., Journal of Materials Chemistry C, 2013; COD 7233205). The relaxed volume is 0.1% larger. In the measured cell, the relaxed fractional coordinates put every atom within 0.03 Å of its measured place."], "notes_on_the_results": {"notes": ["Relaxed CdMoTeO₆: space group P-42_1m, 18 atoms in the primitive cell, 14.08 Å³ per atom, 5.66 g/cm³", "Neighbours: Cd has 8 O (4 at 2.22 and 4 at 2.70 Å). Mo has 4 O (2 at 1.71 and 2 at 1.87 Å) [MoO₄ tetrahedron, angles 105 to 121°]. Te has 4 O (2 at 1.90 and 2 at 2.14 Å, the nearest two 99° apart). O1 has 1 Mo at 1.71 Å. O2 has 1 Mo at 1.87 Å, 1 Te at 2.14 Å (Mo–O–Te 139°) and 2 Cd at 2.70 Å. O3 has 1 Te at 1.90 Å and 2 Cd at 2.22 Å. The shortest Cd–Cd distance is 3.73 Å and Cd–Mo 3.89 Å.", "The strongest bonds, judged by their lengths, form layers, and the shortest contact between those is O–O at 3.04 Å.", "Formation energy: −1.528 eV per atom, from hcp Cd (space group P6_3/mmc), bcc Mo (space group Im-3m), trigonal Te (space group P3_121) and O₂ molecules.", "Magnetism: no moments survive from a start with parallel spins.", "Band gap (MS2): 3.35 eV, indirect, from a point near k = (0.43, 0.4, 0.5) to a point near k = (0.48, 0, 0.44). The least direct gap is 3.42 eV, at a point near k = (0.46, 0.04, 0.5). Here k is in the reciprocal axes of the conventional cell."]}, "run_times": {"this_calculation": ["VASP, MS2 single point (18 atoms, 18 k-points, spin-polarised, light settings): 4.5 min on 4 vCPUs (AMD EPYC).", "The learned potential PET-OMat, finite-difference Hessian to precondition DFT's relaxation, 2 runs (18 atoms): 7 to 10 s each on 4 vCPUs (AMD EPYC).", "VASP, MS2 relaxation (18 atoms, 18 k-points, 4 steps): 13 min on 4 vCPUs (AMD EPYC).", "VASP, MS2 relaxation (18 atoms, 72 k-points, 5 steps): 9.6 min on 16 vCPUs (AMD EPYC).", "VASP, MS2 single point with band energies (18 atoms, 36 k-points, bands at 99 k-points): 34 min on 4 vCPUs (AMD EPYC).", "Together these used 6.0 vCPU-hours."]}}